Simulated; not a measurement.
{"formula": "ErNiGa2", "space_group": "Cmcm", "property": "relaxed structure and formation energy", "method": {"name": "r²SCAN", "program": "our DFT code", "known_error": "On compounds of trivalent lanthanides with 4f in the core in our tests, it missed measured volumes by 1.5% and five formation enthalpies by 0.1 eV per atom on average. Its competing phases and elements may have used one too. Put on one zero, their energies agreed within 0.13 meV per atom in nine of ten, but about one magnetic run in fifty ended in another state."}, "notes": ["A learned potential took the relaxation's first steps, and DFT finished it. No distortion of lower symmetry was looked for, except any that an order of spins or orbitals brings, so the crystal may be unstable against one.", "The hull is built from a list of measured and predicted phases of these elements, in the same method. Most of those were relaxed by a learned potential and then loosely by DFT, which in a few left the potential's cell as it was.", "The states at the Fermi level are averaged over about 0.1 eV.", "Er is calculated as trivalent, with its 4f electrons held in the core, so their moment and levels are left out. Its PAW file is pslibrary's, regenerated with an added f projector that was set by agreement with VASP.", "Holding 4f in the core leaves false steps in formation energy from one lanthanide to the next. The energy above the hull mostly cancels these steps. A frozen 4f shell overstates the lanthanides' contraction. In our r²SCAN tests against measured cells, insulators' volumes were typically 2% too large with Pr or Nd and 1 to 2% too small with Dy to Tm, against 0.5% too large with Y, La or Lu."], "caution": "Some of these results are doubtful; see the notes after them.", "values": {"formation_energy_eV_per_atom": -0.71, "energy_above_hull_meV_per_atom": 0, "band_gap_eV": 0.0, "states_at_fermi_level_per_eV_per_atom": 0.36, "unenhanced_sommerfeld_coefficient_mJ_per_K2_per_mol_of_atoms": 0.84, "density_g_per_cm3": 9.13, "volume_Å3_per_atom": 16.61, "magnetic_order_without_4f_moments": "none", "dimensions_of_bonding": 3, "is_polar": false, "nearest_neighbours_Å": {"Ni–Ga": 2.47, "Er–Ni": 2.8}, "neighbours": {"Er": "3 Ni (1 at 2.80 and 2 at 2.97 Å), 10 Ga (4 at 2.94, 2 at 3.10 and 4 at 3.23 Å) and 2 Er at 3.59 Å [2 more Ni at 3.56 Å]", "Ni": "6 Ga (2 at 2.47 and 4 at 2.50 Å) and 3 Er (1 at 2.80 and 2 at 2.97 Å)", "Ga": "3 Ni (1 at 2.47 and 2 at 2.50 Å), 4 Ga (1 at 2.58, 1 at 2.94 and 2 at 3.02 Å) and 5 Er (2 at 2.94, 1 at 3.10 and 2 at 3.23 Å)"}, "shortest_distances_of_other_pairs_Å": {"Ni–Ni": 3.95}, "lowest_mixture_of_other_formulas": [{"formula": "Er2Ni3Ga5", "space_group": "Ibam", "share_of_atoms": 0.625, "formation_energy_eV_per_atom": -0.647, "structure_is_from": "Alexandria"}, {"formula": "Er3NiGa5", "space_group": "P-62m", "share_of_atoms": 0.281, "formation_energy_eV_per_atom": -0.751, "structure_is_by_analogy": true}, {"formula": "ErNiGa", "space_group": "Pnma", "share_of_atoms": 0.094, "formation_energy_eV_per_atom": -0.696, "structure_is_from": "the Materials Project"}], "energy_above_that_mixture_meV_per_atom": -29}, "structure": {"cell": {"a": 4.077, "b": 9.922, "c": 6.57}, "sites": [["Er", "4c", 0, 0.0725, 0.25], ["Ni", "4c", 0, 0.7904, 0.25], ["Ga", "8f", 0, 0.3562, 0.054]], "relaxed_in": "r²SCAN", "before_relaxation": {"source": "a calculated one from the Materials Project", "space_group": "Cmcm", "cell": {"a": 4.081, "b": 9.916, "c": 6.563}, "sites": [["Er", "4c", 0, 0.0732, 0.25], ["Ni", "4c", 0, 0.7904, 0.25], ["Ga", "8f", 0, 0.3572, 0.0541]]}}, "measured": ["The measured magnetic order of its Er atoms is ferromagnetic, by magnetisation, on a polycrystal, at low temperature (Guo et al., Science China Materials, 2023). The calculation holds the 4f electrons of Er in the core, and so leaves out their moments.", "The measured Curie temperature of its Er atoms is 11 K, by magnetisation, on a polycrystal (Guo et al., Science China Materials, 2023). The calculation holds the 4f electrons of Er in the core, and so leaves out their moments.", "A real order can be non-collinear, or repeat over a longer distance than any of the few arrangements that are calculated."], "notes_on_the_results": {"notes": ["The formation energy is relative to hcp Er (taken without spin, though weak 5d moments would lower it by about 20 meV per atom), ferromagnetic fcc Ni and α-Ga.", "Learned potentials relaxed some other structures of this formula and put them higher, and DFT didn't calculate them, so one may still be lower. The nearest is in space group Cmmm, and is estimated to lie about 20 meV per atom higher.", "The relaxed crystal is itself among the listed phases, one from the Materials Project, and the Materials Project or the COD lists a sample in its space group.", "No lower state came from starting with parallel spins."]}, "run_times": {"relaxation_and_ground_state": ["The learned potential PET-OMat, first guess at the structure, which DFT may not use (8 atoms): 11 s on 4 vCPUs (AMD EPYC).", "Our DFT code, r²SCAN single point, 5 runs (8 atoms): from 8 s (240 k-points, light settings) to 22 s (240 k-points, spin-polarised, light settings) on 4 vCPUs, summing to 77 s.", "Our DFT code, r²SCAN relaxation, 2 runs (8 atoms): 11 s (750 k-points, 4 steps) and 12 s (300 k-points, 7 steps) on 16 vCPUs (AMD EPYC).", "Our DFT code, r²SCAN single point with band energies (8 atoms, 320 k-points, bands at 286 k-points): 12 s on 16 vCPUs (AMD EPYC).", "Together these used 15 vCPU-minutes."]}}